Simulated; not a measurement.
{"formula": "CdGaSbS", "space_group": "R3m", "property": "point defect", "of": {"defect": "C on Sb's site"}, "method": {"name": "HSE06 supercell at one k-point, with the atoms held where r²SCAN+rVV10 left them after a search in PBEsol, and corrected for its size", "program": "VASP 6.6.1, with our DFT code for the band gap and the permittivities, and pydefect 0.10.1 for the correction", "known_error": "Only two deep acceptors' levels were checked, which were 0.06 and 0.13 eV deeper than measured."}, "notes": ["Charges from +1 to −1 were calculated, in a supercell of 48 atoms whose images lie 11.2 Å apart. There, at one mean-value k-point, away from Γ, VASP relaxed ten defect structures with PBEsol, and then, with r²SCAN+rVV10, the best at each charge that the defect held. A relaxation stops, often at its first step in the second functional, once it is predicted to gain under 4 meV more in the first or 8 meV in the second, and that gain is counted. One that runs out of steps may have up to 50 meV left. The size correction (after Kumagai and Oba) uses a static permittivity of 11.7 to 12.4 by axis.", "Only the nearest neighbours are listed, so longer bonds may be left out.", "A shallow level's depth isn't the hybrid's own, since the model takes its mass and permittivity from the study in r²SCAN.", "The remaining notes are on the crystal's structure and ground state.", "Without spin–orbit coupling, a narrow gap in r²SCAN+rVV10 of a compound of Sb, Te, Hg or Tl can be too wide as well as too narrow.", "With spin–orbit coupling a gap in r²SCAN+rVV10 is usually too narrow, so it needn't be nearer the real one than the gap without."], "caution": "Some of these results are doubtful; see the notes after them.", "values": {"host_band_gap_eV": 0.91, "stable_charges": [0, -1], "transition_levels": [{"charges": "0/-1", "above_valence_band_eV": 0.03, "below_conduction_band_eV": 0.88, "kind": "shallow acceptor"}]}, "structure": {"cell": {"a": 4.239, "c": 20.65}, "sites": [["Cd", "3a", 0, 0, 0], ["Ga", "3a", 0, 0, 0.489], ["Sb", "3a", 0, 0, 0.8655], ["S", "3a", 0, 0, 0.3762]], "relaxed_in": "r²SCAN+rVV10", "starting_structure": "a calculated one, made by putting other elements into a structure from the Materials Project or the Crystallography Open Database and relaxing it with the learned potential PET-OMat"}, "ground_state": {"method": "r²SCAN+rVV10", "program": "our DFT code", "energy_above_hull_meV_per_atom": 14, "magnetic_order": "none"}, "repeats": [{"of": "the study of a defect in HSE06", "report": ["Our DFT code repeated one HSE06 run for each charge that counts, on the structure that was picked from VASP's runs, with its own PAW files. Counting from the valence-band top, it has (0/−1) shallow, about 0.029 eV from the valence-band top by a hydrogen-like model (shallow, about 0.029 eV from the valence-band top by a hydrogen-like model). VASP's values are in brackets. Any hydrogen-like estimate comes from our DFT code's own mass. The gap, the step from the supercell's k-point to the true valence-band top and the permittivity weren't repeated. Our DFT code's orbitals weren't examined, so VASP's runs decide which states count. A shallow level is a hydrogen-like estimate, and the search for a deeper state wasn't repeated.", "VASP finds no donor level, and the states that our DFT code repeated give none.", "The repeat doesn't remove any doubt that the notes give."], "run_times": {"this_calculation": ["Our DFT code, HSE06 single point, 2 runs (48 atoms, 1 k-point): 92 s and 1.8 min (charged cell) on 16 vCPUs (Intel Xeon).", "pydefect, finite-size charge corrections: 2 s on 4 vCPUs (AMD EPYC).", "Our DFT code, r²SCAN+rVV10 single point with band energies (4 atoms, 196 k-points, bands at 26 k-points): 11 s on 4 vCPUs (Intel Xeon).", "Together these used 54 vCPU-minutes."]}}], "notes_on_the_results": {"notes": ["VASP then ran HSE06 on two of the defect's structures and on the perfect cell, with the atoms held. Those are the states that were stable in r²SCAN or might become so, and the hybrid hasn't tested any other charge. The valence-band top is the perfect cell's highest level, moved by r²SCAN's step from its k-point to the true top, and the gap of 0.9 eV is HSE06's by our DFT code. These values leave out spin–orbit coupling, which narrows the ground state's gap by 0.20 eV.", "As the Fermi level rises through the gap, the defect's charge goes from 0 to −1. (0/−1) is shallow: no deeper state of its hole was found, and a hydrogen-like model with a calculated band mass of 0.32 free-electron masses binds it by roughly 0.029 eV. No positive state was found to be stable in the gap.", "Counting from the valence-band top, the study from r²SCAN+rVV10's energies, in the same gap, has (0/−1) shallow, about 0.029 eV from the valence-band top by a hydrogen-like model.", "At a charge of −1, it has 3 Ga at 2.04 Å and 1 Cd at 2.28 Å, where Sb had 3 Ga at 2.60 Å and 1 Cd at 2.78 Å.", "In HSE06 some of the charge is in a band at a charge of 0, so that state is left out.", "These further numbers aren't settled. A state at a charge of 0 isn't counted, since some of the charge is in a band. If it is counted, then by HSE06's own states, at 0 and −1, (0/−1) lies 0.12 eV inside the valence band. The energy of so spread a hole depends on the cell. At its one k-point, the perfect crystal's highest filled level lies 0.41 eV below the valence-band top, and the hole gains up to 0.10 eV by exchange with itself."]}, "run_times": {"this_property": ["Our DFT code, r²SCAN single point, 2 runs (4 atoms): 6 s (108 k-points) and 8 s (392 k-points) on 4 vCPUs (AMD EPYC).", "Our DFT code, r²SCAN single point with band energies, 4 runs (4 atoms): from 5 s (196 k-points, bands at 4 k-points) to 13 s (242 k-points, bands at 150 k-points) on 4 vCPUs (AMD EPYC), summing to 32 s.", "Our DFT code, HSE06 single point with band energies (4 atoms, 196 k-points, bands at 1 k-point): 36 s on 16 vCPUs (AMD EPYC).", "Our DFT code, r²SCAN DFPT Γ-point phonons, permittivity and Born charges with their ground state (4 atoms, 392 k-points, further k-points of its own for the field's response): 1.7 min on 4 vCPUs (AMD EPYC).", "pydefect, finite-size charge corrections, 10 runs: 2 to 3 s each on 4 vCPUs (AMD EPYC), summing to 23 s.", "Its runs, timed or not, include those on the perfect crystal, and the semilocal search for the defect's structures."]}}